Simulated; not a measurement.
{"formula": "UIrSi3", "space_group": "I4mm", "property": "electric field gradients and quadrupole couplings", "method": {"name": "r²SCAN", "program": "dft", "known_error": "These runs use the DFT code's usual PAW data, as the ground state did."}, "notes": ["The gradients are for atoms at rest. Vzz is the tensor's principal value of largest size. A coupling is the size of eQVzz/h, for the isotope's tabulated quadrupole moment Q (Stone, IAEA, INDC(NDS)-0833, 2021). A site's number counts its element's sites in the structure's order.", "Spin–orbit coupling is left out, which can move the gradients at and beside U and Ir. In our tests it moved some heavy elements' by next to nothing, and Bi's in Bi₂Se₃ by over half.", "The remaining notes are on the crystal's structure and ground state.", "A partly filled 5f shell has several states in r²SCAN, and a calculation can end in one that is up to 0.1 eV per atom above the lowest, with another gap and another ranking of the magnetic orders. In our tests, r²SCAN's volumes for metals with moments on uranium ran from 4% too small to 7% too large.", "DFT can miss strong correlation in the 5f bands of uranium, so the real states at the Fermi level may be quite different.", "r²SCAN can give a metal moments that are too large, or that the real one lacks, and can choose the wrong order."], "caution": "Some of these results are doubtful; see the notes after them.", "values": {"sites": {"U": {"Vzz_1e21_V_per_m2": null}, "Ir": {"Vzz_1e21_V_per_m2": -7.68, "asymmetry": 0.09, "Vzz_axis": "along c (towards a neighbouring Si)", "isotope": "191Ir", "quadrupole_coupling_size_MHz": 151, "highest_NQR_line_MHz": 75.8}, "Si1": {"Vzz_1e21_V_per_m2": -3.13, "asymmetry": 0.0}, "Si2": {"Vzz_1e21_V_per_m2": 6.05, "asymmetry": 0.09}}}, "structure": {"cell": {"a": 4.18, "c": 9.813}, "sites": [["U", "2a", 0, 0, 0], ["Ir", "2a", 0, 0, 0.3444], ["Si", "2a", 0, 0, 0.5837], ["Si", "4b", 0, 0.5, 0.2321]], "relaxed_in": "r²SCAN", "starting_structure": "a calculated one from the Materials Project"}, "ground_state": {"method": "r²SCAN", "program": "dft", "energy_above_hull_meV_per_atom": 0, "magnetic_order": "antiferromagnetic"}, "notes_on_the_results": {"notes": ["In 10²¹ V/m², Vzz comes out as +2.73 (asymmetry 0.46) at U. That isn't given as a value, since the f shell may be partly filled, and this calculation can't be relied on for which of its orbitals are filled.", "By Löwdin's projections in the DFT code, Ir's d orbitals hold 8.07 electrons, and dxy + dx²−y² − (dxz + dyz)/2 − dz² is −0.03, with z along the axis of Vzz. These counts move charge from anions to cations, so they compare only between sites with like neighbours, and to about 0.03 electron. A positive imbalance makes Vzz more positive, but uneven p orbitals, which aren't counted, often outweigh it.", "The gradient at Ir is less sure than the known error says.", "At Si1 and Si2, a coarser mesh of k-points may change the gradient by up to a quarter, or by 0.04 × 10²¹ V/m² where it is small.", "The gradients are those of the magnetic state, whose order, uneven filling of the orbitals or slight distortion can give a site a gradient or an asymmetry that the structure's symmetry forbids. Where it makes a site's atoms differ, the largest is given. Vzz runs from +5.82 to +6.05 at Si2. An NQR line leaves out the hyperfine field of that order, which would split it.", "The remaining notes are on the crystal's structure and ground state.", "The ground state's moments on uranium are the spins alone, without the orbital moments that spin–orbit coupling brings. The real moments on uranium, and their order, may be quite different, and in many such metals they vanish.", "In its magnetic order, a distortion strains the crystal by up to 0.3% and shifts atoms by up to 0.02 Å, which is averaged out in the structure that is given.", "Spin–orbit coupling takes the ground state's density of states at the Fermi level from 0.36 to 0.44 per eV per atom."]}, "run_times": {"this_property": ["r²SCAN single point with electric field gradients (10 atoms, 2,700 k-points, spin-polarised): 2.2 min on 16 vCPUs (Intel Xeon).", "r²SCAN single point with electric field gradients on a coarser k-mesh as a check (10 atoms, 1,152 k-points, spin-polarised): 1.8 min on 16 vCPUs (Intel Xeon).", "r²SCAN single point (10 atoms, 576 k-points, spin-polarised): 2.0 min on 16 vCPUs (AMD EPYC).", "Together these used 97 vCPU-minutes."]}}